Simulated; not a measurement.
{"property": "hyperfine couplings of a paramagnetic defect, as ESR and ENDOR would see them", "host": "Hf₀.₅Zr₀.₅O₂ in hafnia's polar orthorhombic form, with Hf and Zr in alternate (001) planes", "formula": "HfZrO4", "defect": "C on a site of O next to Sc on a site of Hf", "symbol": "C_O–Sc_Hf", "charge": 2, "spin_S": "1/2", "lies_on": "site 1 of O's 4 kinds (1 Hf and 2 Zr at a mean 2.11 Å in the crystal)", "method": "Every coupling is calculated by DFT, and not measured, in the plane-wave PAW program VASP 6.6.1 (a patched build), with the tensors as in Szász, Hornos, Marsman and Gali (Phys. Rev. B 88, 075202). Each is under its method's name: the screened hybrid HSE06; DD-PBE0, an unscreened hybrid with a share of 1/ε∞ = 0.205 of exact exchange (with ε∞ from r²SCAN in our DFT code); the meta-GGA r²SCAN; or the GGA PBEsol. With less exact exchange a trapped carrier tends to spread further. The cell has 144 sites, on r²SCAN's lattice from our DFT code, with the Γ point alone, a cutoff of 400 eV and the PAW files C, Hf_sv, O, Sc_sv and Zr_sv_GW. The starting structure and the spin came from an earlier search over sites, shapes and spins, in r²SCAN and HSE06 in our DFT code. HSE06 relaxed it at that spin, aiming at forces under 0.05 eV/Å. Each method was then made self-consistent at that one structure and spin, from HSE06's orbitals. The contact term includes VASP's perturbative term for the core's polarisation at C, O and Sc, which VASP finds with a GGA's potential in every method. It leaves out the frozen core's polarisation at Hf and Zr. No quadrupole coupling is given for Hf, as the field gradient there depends too much on the PAW file or on spin–orbit coupling. The calculation is scalar-relativistic, with no spin–orbit coupling, and so has no g shift and no orbital term. It has no vibrations either. Nuclear spins, moments and abundances are from EasySpin's table, after Stone (IAEA INDC(NDS)-0658 and 0650).", "lab_check": "For nuclei other than transition-metal guests' own, the method passed its check against 73 measured couplings of 45 centres: HSE06's median error in a coupling's size was 7%, with 65 within 30%. DD-PBE0's was 7%, r²SCAN's 10% and PBEsol's 19%. HSE06's median error in 16 measured quadrupole couplings' sizes was 8%, and 58 of 71 centres had the point group of their source's model. Signs weren't checked, and many of the measured values were read from abstracts or from others' tables. Another 8 measured centres have no finished calculation.", "known_error": "In tests in HSE06 on a few centres, the largest coupling of the atom with the most spin changed by up to 7% in a cell twice as large (5 centres, in SiC, AlN, Si₃N₄ and HfO₂), by up to 3% with a higher cutoff and finer grids (9 centres), and by under 1% when relaxed further (10). In the first two of those tests, weaker couplings changed by up to 11% and 6%. All of those were at the Γ point. For five more centres in smaller cells of InGaZnO₄, In₂O₃ and ZnO, three of them at a mean-value point, the higher cutoff and finer grids changed none by over 4%. In narrower gaps the spin reaches further, and the errors are larger: for Se⁺ in Si, in PBEsol, 512 sites on a mesh changed the nearest Si's coupling by about 20%, and a weaker one by over a factor of two. Each PAW file was tested on a few small radicals or free ions, against all-electron X2C in PySCF in the same functional, with the coupling's operator by our own code. Each isotope below has VASP's error in a for the worst test with s-like spin, and for the worst with pure p or d spin, whose a comes from polarisation alone, where there was such a test. Those errors are percentages of the all-electron HSE06 value, and a positive one lies on the side away from zero. With p or d spin, much of r²SCAN's and PBEsol's difference from HSE06 in a is this error in the core's treatment, so b and the atoms' spins compare the functionals more fairly. The field gradients weren't tested in that way. Quadrupole couplings of B, Zn, Ga, Ge and In may be somewhat off. Searching 61 defects again, with three times the random moves, found a lower state at 7 of their 183 stable charges (4%).", "definitions": "Couplings are for H = S·A·I, with the state's whole spin S, and include the sign of the isotope's magnetic moment. The isotropic part a is the contact term. The axial part b is half of the dipolar principal value of largest size, so an axial tensor has a + 2b along its axis and a − b across it. At g = 2, 28.0 MHz splits a line by 1 mT. Vzz is the electric field gradient's principal value of largest size, and η is |Vxx − Vyy|/|Vzz|. In the methods other than HSE06, b and Vzz are from the principal values whose axes lie nearest to HSE06's. An atom's spin is the net spin, in electrons, of all the space that is nearer to it than to any other atom, so a vacancy's is shared among its neighbours. The parts by angular momentum are those within its PAW sphere, which misses much of a diffuse orbital and can take in some of a neighbour's. Places are in Å from the defect's middle. They and the axes are in the Cartesian frame of the primitive cell below. A small v is a vacancy.", "notes": ["A small a of Zr is rough, and wasn't used in finding the point group. The couplings were calculated with VASP's fine grid doubled. "], "structure_in_HSE06": {"in_words": "One C lies between the sites, with 2 O at 1.36 to 1.41 Å, 1 Zr at 2.22 Å, 1 Sc at 2.26 Å and 1 Hf at 2.66 Å. One Sc lies 0.30 Å from a 7-fold site of Hf, with 6 O at 2.04 to 2.17 Å and 1 C at 2.26 Å. A 3-fold site of O is empty, 1.56 Å from the C and 2.36 Å from the Sc. Those two atoms are 2.26 Å apart.", "atoms_as_element_x_y_z_spin": ["C -0.66 0.78 0.11 0.54", "Sc 0.10 -1.02 -1.02 0.08", "O -0.86 0.91 -1.23 0.11", "O -1.91 0.85 0.75 0.06", "O 1.20 -2.26 -2.22 0.01", "O 1.33 -1.97 0.39 0.01", "O -1.34 -1.79 0.37 0.02", "O -1.54 -1.77 -2.21 0.00", "O 1.73 0.25 -1.65 0.00", "Zr -0.27 2.17 1.79 0.10", "Zr 2.48 -0.83 1.71 0.00", "O 1.68 0.37 3.27 0.00", "O 3.09 0.90 0.88 0.00", "Hf -2.74 2.05 -0.96 0.00", "O -1.40 3.35 0.38 0.01", "O 1.30 2.95 0.41 0.01", "O -0.88 0.94 3.38 0.00"]}, "spin_on_all_atoms_by_element": {"HSE06": {"C": 0.54, "Hf": 0.0, "O": 0.26, "Sc": 0.08, "Zr": 0.12}, "DD-PBE0": {"C": 0.53, "Hf": 0.0, "O": 0.27, "Sc": 0.08, "Zr": 0.12}, "r²SCAN": {"C": 0.53, "Hf": 0.0, "O": 0.26, "Sc": 0.08, "Zr": 0.12}, "PBEsol": {"C": 0.48, "Hf": 0.01, "O": 0.29, "Sc": 0.09, "Zr": 0.14}}, "isotopes": {"¹³C": {"I": "1/2", "γ/2π_MHz/T": 10.708, "natural_abundance_percent": 1.07, "tests_on_radicals": {"with s-like spin": {"all_electron_a_in_HSE06_MHz": 288, "VASP's_error_percent": {"HSE06": 1, "r²SCAN": 9, "PBEsol": 5}}, "with pure p spin": {"all_electron_a_in_HSE06_MHz": 83.2, "VASP's_error_percent": {"HSE06": 5, "r²SCAN": 40, "PBEsol": 19}}, "VASP's_error_in_b_in_HSE06_percent": 3}}, "⁴⁵Sc": {"I": "7/2", "γ/2π_MHz/T": 10.359, "Q_barn": -0.22, "natural_abundance_percent": 100.0, "tests_on_radicals": {"with pure d spin": {"all_electron_a_in_HSE06_MHz": -230, "VASP's_error_percent": {"HSE06": 3, "r²SCAN": -24, "PBEsol": 4}}, "with s-like spin": {"all_electron_a_in_HSE06_MHz": 1569, "VASP's_error_percent": {"HSE06": -4, "r²SCAN": 1, "PBEsol": -4}}, "VASP's_error_in_b_in_HSE06_percent": 13}}, "¹⁷O": {"I": "5/2", "γ/2π_MHz/T": -5.774, "Q_barn": -0.0256, "natural_abundance_percent": 0.038, "tests_on_radicals": {"with s-like spin": {"all_electron_a_in_HSE06_MHz": -275, "VASP's_error_percent": {"HSE06": 3, "r²SCAN": 15, "PBEsol": 6}}, "with pure p spin": {"all_electron_a_in_HSE06_MHz": -58.8, "VASP's_error_percent": {"HSE06": 5, "r²SCAN": 69, "PBEsol": 19}}, "VASP's_error_in_b_in_HSE06_percent": 2}}, "⁹¹Zr": {"I": "5/2", "γ/2π_MHz/T": -3.975, "Q_barn": -0.176, "natural_abundance_percent": 11.22, "tests_on_radicals": {"with pure d spin": {"all_electron_a_in_HSE06_MHz": 241, "VASP's_error_percent": {"HSE06": 16, "r²SCAN": 58}}, "with s-like spin": {"all_electron_a_in_HSE06_MHz": -255, "VASP's_error_percent": {"HSE06": -12, "r²SCAN": -9, "PBEsol": -10}}, "VASP's_error_in_b_in_HSE06_percent": 0}}, "¹⁷⁷Hf": {"I": "7/2", "γ/2π_MHz/T": 1.728, "Q_barn": 3.37, "natural_abundance_percent": 18.6, "tests_on_radicals": {"with pure d spin": "none", "with s-like spin": {"all_electron_a_in_HSE06_MHz": 511, "VASP's_error_percent": {"HSE06": 10, "r²SCAN": 10, "PBEsol": 12}}, "VASP's_error_in_b_in_HSE06_percent": -7}}}, "about_the_shells": "No symmetry was imposed on the runs. The approximate point group has those of the crystal's operations that keep the nearby atoms within 0.07 Å (0.2 Å in a flexible network, if its bonds match), and the main spins and their couplings within 15%, in HSE06 or on a mesh if one was run. Spins and tensors are averaged over it, since the supercell and its k-point often have less symmetry than the defect. Where they split like nuclei by more than that, the group found is too low. A shell is the nuclei of one element that lie about as far from the defect's middle and whose principal values match within about 5% of the largest, by symmetry or by chance. Its values are their mean, and its place, neighbours and axis are those of one of them. Only the defect's own atoms, those with the most spin and the most strongly coupled are given, and none that lies nearly as close to the defect's image in the next cell. The values are for one frozen structure, whose spin can be gathered on fewer atoms than ESR finds. A real centre that hops or tunnels between like distortions shows their average, and one on another of the host's sites may differ.", "approximate_point_group": "C1", "shells": [{"nucleus": "¹³C", "count": 1, "role": "the defect's own and the one with the most spin in HSE06", "place_Å": "-0.66 0.78 0.11", "neighbours": "2 O at 1.36 to 1.41 Å, 1 Zr at 2.22 Å, 1 Sc at 2.26 Å and 1 Hf at 2.66 Å", "spin_on_each_atom": {"HSE06": 0.538, "DD-PBE0": 0.53, "r²SCAN": 0.532, "PBEsol": 0.479}, "spin_in_its_sphere_in_HSE06": {"s": 0.019, "p": 0.299}, "isotropic_a_MHz": {"HSE06": 66.5, "DD-PBE0": 62.1, "r²SCAN": 116, "PBEsol": 44.5}, "core's_part_of_a_in_HSE06_MHz": -67.4, "axial_b_MHz": {"HSE06": 60.6, "DD-PBE0": 59.8, "r²SCAN": 62.8, "PBEsol": 52.5}, "principal_values_in_HSE06_MHz": [188, 7.77, 4.05], "axis_of_b_in_HSE06": "0.02 0.99 0.11"}, {"nucleus": "⁴⁵Sc", "count": 1, "role": "the defect's own", "place_Å": "0.10 -1.02 -1.02", "from_the_nearest_atom_with_the_most_spin_Å": 2.26, "neighbours": "6 O at 2.04 to 2.17 Å and 1 C at 2.26 Å", "spin_on_each_atom": {"HSE06": 0.081, "DD-PBE0": 0.082, "r²SCAN": 0.083, "PBEsol": 0.088}, "spin_in_its_sphere_in_HSE06": {"s": 0.002, "p": 0.012, "d": 0.072}, "isotropic_a_MHz": {"HSE06": 10.6, "DD-PBE0": 10.0, "PBEsol": 5.07}, "core's_part_of_a_in_HSE06_MHz": -11.9, "axial_b_MHz": {"HSE06": 13.3, "DD-PBE0": 13.3, "r²SCAN": 13.3, "PBEsol": 12.9}, "principal_values_in_HSE06_MHz": [37.2, -5.79, 0.44], "axis_of_b_in_HSE06": "-0.05 0.48 0.87", "quadrupole_coupling_eQVzz/h_MHz": {"HSE06": 20.6, "DD-PBE0": 20.6, "r²SCAN": 20.8, "PBEsol": 20.2}, "η_in_HSE06": 0.2}, {"nucleus": "¹⁷O", "count": 1, "place_Å": "-0.86 0.91 -1.23", "from_the_nearest_atom_with_the_most_spin_Å": 1.36, "neighbours": "1 C at 1.36 Å, 1 Sc at 2.17 Å, 1 Hf at 2.21 Å and 1 Zr at 2.60 Å", "spin_on_each_atom": {"HSE06": 0.112, "DD-PBE0": 0.112, "r²SCAN": 0.106, "PBEsol": 0.112}, "spin_in_its_sphere_in_HSE06": {"s": 0.002, "p": 0.081}, "isotropic_a_MHz": {"HSE06": -13.4, "DD-PBE0": -12.0, "r²SCAN": -22.1, "PBEsol": -5.14}, "core's_part_of_a_in_HSE06_MHz": 15.1, "axial_b_MHz": {"HSE06": -19.5, "DD-PBE0": -19.4, "r²SCAN": -17.9, "PBEsol": -18.4}, "principal_values_in_HSE06_MHz": [-52.5, 7.14, 5.13], "axis_of_b_in_HSE06": "0.08 0.99 -0.07", "quadrupole_coupling_eQVzz/h_MHz": {"HSE06": -7.37, "DD-PBE0": -7.31, "r²SCAN": -7.36, "PBEsol": -6.74}, "η_in_HSE06": 0.69}, {"nucleus": "¹⁷O", "count": 1, "place_Å": "-1.91 0.85 0.75", "from_the_nearest_atom_with_the_most_spin_Å": 1.41, "neighbours": "1 C at 1.41 Å, 2 Zr at 2.19 to 2.35 Å and 1 Hf at 2.25 Å", "spin_on_each_atom": {"HSE06": 0.064, "DD-PBE0": 0.065, "r²SCAN": 0.063, "PBEsol": 0.067}, "spin_in_its_sphere_in_HSE06": {"s": 0.001, "p": 0.038}, "isotropic_a_MHz": {"HSE06": -7.05, "DD-PBE0": -6.55, "r²SCAN": -15.0, "PBEsol": -3.31}, "core's_part_of_a_in_HSE06_MHz": 7.35, "axial_b_MHz": {"HSE06": -11.1, "DD-PBE0": -11.1, "r²SCAN": -10.5, "PBEsol": -10.8}, "principal_values_in_HSE06_MHz": [-29.2, 4.8, 3.29], "axis_of_b_in_HSE06": "0.23 0.97 -0.11", "quadrupole_coupling_eQVzz/h_MHz": {"HSE06": -6.47, "DD-PBE0": -6.43, "r²SCAN": -6.46, "PBEsol": -6.0}, "η_in_HSE06": 0.15}, {"nucleus": "⁹¹Zr", "count": 1, "place_Å": "-0.27 2.17 1.79", "from_the_nearest_atom_with_the_most_spin_Å": 2.22, "neighbours": "6 O at 2.02 to 2.35 Å and 1 C at 2.22 Å", "spin_on_each_atom": {"HSE06": 0.1, "DD-PBE0": 0.102, "r²SCAN": 0.101, "PBEsol": 0.111}, "spin_in_its_sphere_in_HSE06": {"s": 0.009, "p": 0.004, "d": 0.076, "f": 0.002}, "axial_b_MHz": {"HSE06": -11.1, "DD-PBE0": -11.1, "r²SCAN": -10.9, "PBEsol": -11.4}, "principal_values_in_HSE06_MHz": [-22.6, 13.1, 7.98], "axis_of_b_in_HSE06": "0.02 0.35 0.94", "quadrupole_coupling_eQVzz/h_MHz": {"HSE06": 70.3, "DD-PBE0": 70.3, "r²SCAN": 68.8, "PBEsol": 69.8}, "η_in_HSE06": 0.83}, {"nucleus": "⁹¹Zr", "count": 1, "place_Å": "-2.95 -0.85 1.65", "from_the_nearest_atom_with_the_most_spin_Å": 3.21, "neighbours": "7 O at 2.09 to 2.26 Å", "spin_on_each_atom": {"HSE06": 0.009, "DD-PBE0": 0.01, "r²SCAN": 0.01, "PBEsol": 0.011}, "spin_in_its_sphere_in_HSE06": {"s": 0.003, "p": 0.001, "d": 0.006}, "isotropic_a_MHz": {"HSE06": -16.4, "DD-PBE0": -16.6, "r²SCAN": -15.2, "PBEsol": -17.5}, "axial_b_MHz": {"HSE06": -2.05, "DD-PBE0": -2.09, "r²SCAN": -1.97, "PBEsol": -2.32}, "principal_values_in_HSE06_MHz": [-20.5, -14.4, -14.2], "axis_of_b_in_HSE06": "0.50 0.68 -0.53", "quadrupole_coupling_eQVzz/h_MHz": {"HSE06": 20.9, "DD-PBE0": 20.9, "r²SCAN": 20.4, "PBEsol": 20.8}, "η_in_HSE06": 0.9}, {"nucleus": "¹⁷O", "count": 1, "place_Å": "-1.34 -1.79 0.37", "from_the_nearest_atom_with_the_most_spin_Å": 2.68, "neighbours": "2 Zr at 2.12 to 2.26 Å, 1 Sc at 2.15 Å and 1 Hf at 2.20 Å", "spin_on_each_atom": {"HSE06": 0.017, "DD-PBE0": 0.017, "r²SCAN": 0.017, "PBEsol": 0.018}, "spin_in_its_sphere_in_HSE06": {"s": 0.001, "p": 0.01}, "isotropic_a_MHz": {"HSE06": -9.66, "DD-PBE0": -9.42, "r²SCAN": -10.8, "PBEsol": -7.98}, "core's_part_of_a_in_HSE06_MHz": 1.52, "axial_b_MHz": {"HSE06": -2.39, "DD-PBE0": -2.39, "r²SCAN": -2.56, "PBEsol": -2.29}, "principal_values_in_HSE06_MHz": [-14.4, -7.28, -7.26], "axis_of_b_in_HSE06": "0.35 0.92 0.14", "quadrupole_coupling_eQVzz/h_MHz": {"HSE06": -1.37, "DD-PBE0": -1.36, "r²SCAN": -1.35, "PBEsol": -1.27}, "η_in_HSE06": 0.44}, {"nucleus": "¹⁷⁷Hf", "count": 1, "place_Å": "-2.74 2.05 -0.96", "from_the_nearest_atom_with_the_most_spin_Å": 2.66, "neighbours": "7 O at 2.02 to 2.30 Å and 1 C at 2.66 Å", "spin_on_each_atom": {"HSE06": 0.0, "DD-PBE0": 0.0, "r²SCAN": 0.0, "PBEsol": 0.001}, "spin_in_its_sphere_in_HSE06": {"d": -0.001}, "isotropic_a_MHz": {"HSE06": 7.21, "DD-PBE0": 7.45, "r²SCAN": 6.55, "PBEsol": 8.72}, "axial_b_MHz": {"HSE06": 0.38, "DD-PBE0": 0.39, "r²SCAN": 0.3, "PBEsol": 0.45}, "principal_values_in_HSE06_MHz": [7.98, 7.12, 6.53], "axis_of_b_in_HSE06": "0.76 -0.55 0.34"}], "agreement_between_methods": {"about": "Each is against HSE06. The overlap is 1 − Σ|s − s′|/Σ(|s| + |s′|) over all atoms, and is 1 where their spins are the same. The counts and the mean are over the shells above that have a principal value of 5 MHz or more in HSE06, and the mean is of the changes' sizes, in the principal value whose axis lies nearest to that of HSE06's largest. DD-PBE0 has nearly HSE06's share of exact exchange in this host, so their agreement is little test.", "DD-PBE0": {"overlap_of_the_atoms'_spins": 0.99, "shells_with_the_same_sign_of_a": "7 of 8", "same_strongest_shell": true, "mean_change_in_the_largest_principal_value_percent": 3}, "r²SCAN": {"overlap_of_the_atoms'_spins": 0.99, "shells_with_the_same_sign_of_a": "7 of 8", "same_strongest_shell": true, "mean_change_in_the_largest_principal_value_percent": 15}, "PBEsol": {"overlap_of_the_atoms'_spins": 0.94, "shells_with_the_same_sign_of_a": "7 of 8", "same_strongest_shell": true, "mean_change_in_the_largest_principal_value_percent": 17}}, "host_crystal": {"space_group": "Pc", "primitive_cell_Å": ["0.0000 5.0511 0.0000", "-0.0077 0.0000 5.0781", "5.2654 0.0000 -0.0080"], "supercell_matrix": [[-2, 1, -1], [1, -2, -1], [-1, -2, 1]], "nearest_image_Å": 12.5}, "run_times": ["a rough start in PBEsol or PBEsol+U, an HSE06 relaxation, and the couplings in HSE06 and then in the three other methods, in VASP (144 atoms): 15,522 s on 16 vCPUs (AMD EPYC)."]}